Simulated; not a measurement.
{"formula": "Ca4GdO(BO3)3", "space_group": "Cm", "property": "the electronic and static permittivities, Born charges and optical vibrations at Γ", "method": {"name": "the dielectric response, starting from the crystal as relaxed in r²SCANh", "program": "our DFT code", "run_in": "r²SCAN, with HSE06's ε∞", "as_run": ["A magnet's response isn't set up here in r²SCANh, so the crystal was relaxed again in r²SCAN. Its cell is then 0.4% larger, and its gap on the k-mesh is 4.95 eV."], "in_general": "Perturbation theory gives the electronic permittivity and, except in most magnets, the Born charges. Where it can't take the ground state's functional, another stands in. Harmonic vibrations give the ions' part. Against measurements, r²SCAN's electronic permittivity was typically 5% off (HSE06's 2%), at worst 31% high or 66% low, and the top frequency 3%. Across 120 crystals, r²SCAN's static permittivity was typically 4% off below 20, and 21% above. Our DFT code gives the electrons' response and force constants. A repeat uses VASP. Our own scripts take slopes where runs give only forces or Berry phases, impose symmetry and sum rules, find the modes, and apply Gonze and Lee's formulas.", "caveats": ["Our DFT code calculated the vibrations at Γ and the Born charges in r²SCAN, from the forces and the Berry phases with atoms moved, for the relaxed crystal, in its magnetic order. Perturbation theory here doesn't take that functional with spin, so the electronic permittivity is HSE06's, on the same structure. In our tests HSE06's electronic permittivity was 5% below the measured one in MnO, and 7 to 25% below PBEsol+U's in four oxides."]}, "notes": ["A magnet's response isn't set up here in r²SCANh, so the crystal was relaxed again in r²SCAN. Its cell is then 0.4% larger, and its gap on the k-mesh is 4.95 eV.", "Our DFT code calculated the vibrations at Γ and the Born charges in r²SCAN, from the forces and the Berry phases with atoms moved, for the relaxed crystal, in its magnetic order. Perturbation theory here doesn't take that functional with spin, so the electronic permittivity is HSE06's, on the same structure. In our tests HSE06's electronic permittivity was 5% below the measured one in MnO, and 7 to 25% below PBEsol+U's in four oxides."], "values": {"electronic_permittivity": "2.91 (in HSE06, on the structure from r²SCAN)", "static_permittivity": 10.3, "refractive_index": "1.707 (in HSE06, on the structure from r²SCAN)", "birefringence": "0.036 (in HSE06, on the structure from r²SCAN)", "lowest_optical_vibration_at_Γ_in_cm⁻¹": "42 (in r²SCAN)", "highest_vibration_at_Γ_without_the_longitudinal_shift_in_cm⁻¹": "1352 (in r²SCAN)", "highest_vibration_at_Γ_with_the_longitudinal_shift_in_cm⁻¹": 1363}, "structure": {"cell": {"a": 8.065, "b": 15.976, "c": 3.55, "beta": 101.32}, "sites": [["Ca", "4b", 0, 0.1127, 0], ["Ca", "4b", 0.1228, 0.3174, 0.3293], ["Gd", "2a", 0.3594, 0, 0.6731], ["B", "2a", 0.7342, 0, 0.3733], ["B", "4b", 0.3094, 0.1944, 0.7549], ["O", "2a", 0.1856, 0, 0.0926], ["O", "2a", 0.5601, 0, 0.277], ["O", "4b", 0.1523, 0.1718, 0.5574], ["O", "4b", 0.3201, 0.4254, 0.4212], ["O", "4b", 0.3279, 0.2689, 0.95], ["O", "4b", 0.4472, 0.143, 0.7527]], "relaxed_in": "r²SCANh", "starting_structure": "a measured one from the Crystallography Open Database"}, "notes_on_the_results": {"notes": ["Electronic permittivity ε∞, with the ions held: 2.94 along b, and from 2.84 to 2.96 in the plane of a and c, with a mean of 2.91. Well below the gap and above the vibrations, the mean gives a refractive index of 1.707, and the birefringence is 0.036.", "Born charges in e, as means over directions, with their range over an element's sites: Ca +2.38 to +2.44, Gd +3.75, B +1.94 to +2.11, O −2.36 to −1.85.", "Static permittivity, with the ions free and the cell held: 11.9 along b, and from 8.47 to 10.7 in the plane of a and c, with a mean of 10.3. Of the 7.42 that the ions add to the mean, 1.16 comes from the vibration at 129 cm⁻¹ (kinetic energy 51% O and 38% Ca) and 0.74 from that at 318 cm⁻¹ (56% O and 37% Ca). The lowest vibration that adds 0.1 or more is at 94 cm⁻¹ (54% Gd, 25% O and 18% Ca), and adds 0.34. The polar vibrations' mean frequency, weighted by what each adds and taken over inverse squares, is 184 cm⁻¹. That leaves out those under 94 cm⁻¹, which together add only 0.02.", "Optical vibrations at Γ, without the longitudinal shift, run from 42 to 1352 cm⁻¹, and number 51. The lowest one's kinetic energy is 49% O, 29% Ca and 22% Gd, and the highest one's 70% B and 29% O. With the field that a long polar wave brings, the highest frequency in any direction is 1363 cm⁻¹.", "For comparison, the crystal was relaxed again and calculated wholly in PBEsol. Its volume there is 1.3% smaller. That gives a mean electronic permittivity of 3.31 and a static one of 11.4, with the lowest vibration at 37 cm⁻¹."]}, "run_times": {"this_calculation": ["Our DFT code, r²SCAN single point, 2 runs (36 atoms, spin-polarised): 32 s (24 k-points) and 89 s (90 k-points) on 16 vCPUs (Intel Xeon).", "Our DFT code, r²SCAN relaxation (36 atoms, 24 k-points, spin-polarised, 5 steps): 84 s on 16 vCPUs (Intel Xeon).", "Our DFT code, r²SCAN single point with band energies, 2 runs (36 atoms, 90 k-points, spin-polarised): 2.2 min (bands at 27 k-points) and 2.9 min (bands at 66 k-points) on 16 vCPUs (Intel Xeon).", "Our DFT code, r²SCAN finite-difference Γ-point phonons with their ground state (36 atoms, 24 k-points, spin-polarised): 86 min on 16 vCPUs (Intel Xeon).", "Our DFT code, r²SCAN single point with Berry-phase polarisation, 59 runs (36 atoms, 4×4×4 k-mesh, spin-polarised): 2.2 to 10 min each on 16 vCPUs, summing to 4.6 h.", "Our DFT code, HSE06 single point (36 atoms, 6 k-points, spin-polarised): 3.1 min on 16 vCPUs (AMD EPYC).", "Our DFT code, HSE06 DFPT permittivity and Born charges with their ground state (36 atoms, 6 k-points, spin-polarised): 8.8 min on 32 vCPUs (AMD EPYC).", "Our DFT code, PBEsol single point (36 atoms, 24 k-points, spin-polarised): 51 s on 4 vCPUs (Intel Xeon).", "Our DFT code, PBEsol single point (36 atoms, 90 k-points, spin-polarised): 95 s on 16 vCPUs (Intel Xeon).", "Our DFT code, PBEsol relaxation (36 atoms, 24 k-points, spin-polarised, 7 steps): 3.0 min on 16 vCPUs (Intel Xeon).", "Our DFT code, PBEsol single point with band energies, 2 runs (36 atoms, 90 k-points, spin-polarised): 86 s (bands at 67 k-points) and 2.3 min (bands at 27 k-points) on 16 vCPUs.", "Our DFT code, PBEsol DFPT Γ-point phonons, permittivity and Born charges with their ground state (36 atoms, 24 k-points, spin-polarised): 84 min on 16 vCPUs (Intel Xeon).", "Together these used 129 vCPU-hours."]}}